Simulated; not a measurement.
{"material": "Pnnm CuSe₂(010) on C2/m TaAs₂(100)", "family": "joints between two conductors", "design": {"substrate": "TaAs2", "film": "CuSe2", "fit": 1}, "method": "One abrupt interface between two stoichiometric slabs in vacuum, at 0 K, with the film strained to the substrate. Indices are on the axes of each space group's standard setting. Each crystal was relaxed beforehand in r²SCAN+rVV10 in VASP. The learned potential PET-MAD ranked its faces and endings, and with D3 chose the arrangement, and but for magnetic metals and some other magnets set the film's thinning and inner displacements and each slab's far face, which DFT holds as they are. r²SCAN+rVV10 in our DFT code (PAW, 480 eV, dipole correction) relaxed up to 6 Å on each side of the interface, and the same atoms of each slab alone, for up to three pairs of endings. The values are those of the pair with the highest work of separation less the cost of its two cuts, which is the potential's less what the bare slabs gain in DFT.", "check_against_measurements": {"summary": "The works were compared with published values for 30 pairs. The 6 pairs of solid elements, whose values rest on estimated surface energies, were 0.27 J/m² off (root mean square), but the 24 of a metal on a carbide, nitride or boride, mostly measured as liquid drops and then raised by 28% (the median by which the solid metals' calculated surface energies exceed their liquids' measured surface tensions), were 1.3 J/m² too high on average, and their differences hardly beat predicting none (1.15 against 1.26 J/m²). The work functions of 41 faces, nearly all of elements, were 0.31 eV off, and 0.11 eV too low on average. Works between other compounds, and the distance, are unchecked. About a fifth of the library was added after this comparison: most of its magnets, ordered alloys and semimetals, every crystal of over 24 atoms, and those with Pr, Nd or a noble gas.", "properties": {"work of separation": {"bar": "missed, with an error in a change of 1.18 J/m², against a bar of 0.45 and 1.44 for predicting no change", "least_change_taken_as_resolved": "1.45 J/m²"}, "contact potential": {"bar": "missed, with an error in a change of 0.41 eV, against a bar of 0.30 and 0.82 for predicting no change", "least_change_taken_as_resolved": "0.45 eV"}}}, "warnings": ["Nothing tests how far the two crystals would react in time, or whether this interface could be grown. Other faces, endings or oxygen contents can give very different values."], "caution": "Some of these results are doubtful; see the notes after them.", "substrate": {"formula": "TaAs2", "space_group": "C2/m", "lattice_lengths_A": [9.348, 3.406, 7.78], "face": "(100)", "cells_in_the_ending": 1, "outer_planes_before_relaxing": "As, TaAs at 0.4 Å, TaAs at 2.1 Å, As at 2.5 Å", "on_the_relaxed_bare_face": "each element's outermost atom lies at a depth of 0.0 Å for As and 0.7 Å for Ta", "bare_work_function_eV": 4.97}, "film": {"formula": "CuSe2", "space_group": "Pnnm", "lattice_lengths_A": [5.006, 6.195, 3.737], "face": "(010)", "cells_in_the_ending": 1, "outer_planes_before_relaxing": "Se, Cu at 0.7 Å, Se at 1.4 Å", "on_the_relaxed_bare_face": "each element's outermost atom lies at a depth of 0.0 Å for Se and 0.9 Å for Cu", "note": "The lattice lengths are the unstrained crystal's, and the bare levels the strained film's.", "bare_work_function_eV": 5.28}, "fit": "4 cells of CuSe₂(010) on 3 of TaAs₂(100), with [001] along [001], in 79.5 Å² and 102 atoms; the film is strained by +4.1% and +2.1% in the plane and −3.4% along its normal", "values": {"work_of_separation_J_per_m2": 1.62, "shortest_distance_across_A": 2.49, "contact_potential_eV": 0.31}, "standard_errors": {}, "definitions": {"work_of_separation_J_per_m2": "The energy to part the interface into two relaxed slabs, with the film still strained.", "shortest_distance_across_A": "The shortest distance between an atom of the substrate and one of the film.", "contact_potential_eV": "The film's work function less the substrate's, on the bare faces that join."}, "search": ["the learned potential PET-MAD, with D3's dispersion, relaxed 32 placings, and has a work of separation of 1.70 J/m² for this one", "TaAs₂ ends, before relaxing and in one cell of its face, in As, TaAs at 0.4 Å, TaAs at 2.1 Å, As at 2.5 Å", "CuSe₂ ends, before relaxing and in one cell of its face, in Se, Cu at 0.7 Å, Se at 1.4 Å"], "other_endings": [], "bonding": "shortest distance across 2.49 Å (Cu–As, the film's atom first); contacts within 1.17 times their covalent radii and 0.7 Å of both atoms' shortest: Cu–As 1.3 per nm² at 2.49 Å, Se–As 3.8 per nm² at 2.60–2.78 Å, Se–Ta 7.5 per nm² at 2.62–2.69 Å", "structure": {"cell_A": [[0.0, 7.78, 0.0], [-10.218, 0.0, 0.0], [0.0, 0.0, 35.84]], "symbols": "As As Ta Ta As As As As Ta Ta As As As As Ta Ta As As As As Ta Ta As As As As Ta Ta As As As As Ta Ta As As As As Ta Ta As As As As Ta Ta As As As As Ta Ta As As Se Cu Se Se Cu Se Se Cu Se Se Cu Se Se Cu Se Se Cu Se Se Cu Se Se Cu Se Se Cu Se Se Cu Se Se Cu Se Se Cu Se Se Cu Se Se Cu Se Se Cu Se Se Cu Se", "substrate_atoms": 54, "positions_from_the_learned_potential_A": [[-3.4, 5.87, 6.54], [-5.1, 2.58, 6.83], [-5.11, 7.7, 7.13], [-6.81, 3.84, 8.45], [-3.4, 1.18, 8.66], [-5.11, 5.9, 9.05], [-5.11, 3.36, 10.52], [-3.4, 0.31, 10.96], [-3.4, 5.42, 11.07], [-5.11, 1.52, 12.54], [-5.11, 6.64, 12.71], [-3.4, 3.58, 13.04], [-3.4, 1.04, 14.63], [-5.13, 5.81, 15.05], [-5.12, 3.16, 15.03], [-6.81, 7.02, 16.72], [-3.42, 4.29, 16.72], [-5.1, 1.23, 16.82], [-10.21, 5.87, 6.54], [-1.7, 2.58, 6.83], [-1.7, 7.7, 7.13], [-3.4, 3.84, 8.45], [-10.22, 1.18, 8.66], [-1.7, 5.9, 9.05], [-1.7, 3.36, 10.52], [-10.22, 0.31, 10.96], [-10.22, 5.42, 11.07], [-1.7, 1.52, 12.55], [-1.7, 6.64, 12.72], [-0.01, 3.58, 13.05], [-0.01, 1.06, 14.63], [-1.67, 5.78, 15.07], [-1.71, 3.11, 15.1], [-3.4, 6.98, 16.73], [-0.04, 4.28, 16.74], [-1.72, 1.2, 17.01], [-6.81, 5.87, 6.54], [-8.51, 2.58, 6.83], [-8.51, 7.7, 7.13], [-10.22, 3.84, 8.45], [-6.81, 1.18, 8.66], [-8.51, 5.9, 9.05], [-8.51, 3.36, 10.52], [-6.81, 0.31, 10.96], [-6.81, 5.42, 11.07], [-8.52, 1.52, 12.54], [-8.52, 6.64, 12.72], [-6.82, 3.59, 13.02], [-6.81, 1.07, 14.62], [-8.51, 5.8, 15.06], [-8.51, 3.15, 15.07], [-0.01, 7.01, 16.73], [-6.79, 4.27, 16.72], [-8.52, 1.27, 16.9], [-2.09, 4.77, 29.3], [-3.43, 6.71, 28.42], [-5.15, 4.77, 28.1], [-2.45, 6.72, 26.21], [-5.98, 4.77, 25.62], [-4.39, 6.71, 24.89], [-1.8, 4.83, 23.13], [-3.45, 6.78, 22.69], [-4.93, 4.87, 21.91], [-1.67, 6.47, 18.74], [-5.75, 4.57, 19.67], [-5.1, 6.65, 18.68], [-7.2, 4.77, 29.3], [-8.54, 6.71, 28.42], [-0.04, 4.77, 28.1], [-7.56, 6.72, 26.21], [-0.87, 4.77, 25.62], [-9.5, 6.71, 24.89], [-6.87, 4.84, 23.27], [-8.65, 6.6, 22.63], [-10.07, 4.65, 21.79], [-7.84, 7.33, 20.49], [-0.64, 4.34, 19.47], [-8.51, 6.13, 18.55], [-2.09, 0.88, 29.3], [-3.43, 2.82, 28.42], [-5.15, 0.88, 28.1], [-2.45, 2.83, 26.21], [-5.98, 0.88, 25.62], [-4.39, 2.82, 24.89], [-1.88, 0.86, 23.24], [-3.39, 2.89, 22.59], [-4.89, 0.94, 21.87], [-2.37, 2.79, 20.27], [-5.98, 0.94, 19.67], [-4.19, 2.98, 18.78], [-7.2, 0.88, 29.3], [-8.54, 2.82, 28.42], [-0.04, 0.88, 28.1], [-7.56, 2.83, 26.21], [-0.87, 0.88, 25.62], [-9.5, 2.82, 24.89], [-6.86, 0.92, 23.23], [-8.42, 2.84, 22.59], [-0.05, 0.72, 21.78], [-7.33, 2.92, 20.28], [-1.07, 0.92, 19.48], [-9.33, 2.44, 19.03]], "relaxed_positions_A": [[-3.4, 5.87, 6.54], [-5.1, 2.58, 6.83], [-5.11, 7.7, 7.13], [-6.81, 3.84, 8.45], [-3.4, 1.18, 8.66], [-5.11, 5.9, 9.05], [-5.11, 3.36, 10.52], [-3.4, 0.31, 10.96], [-3.4, 5.42, 11.07], [-5.09, 1.51, 12.56], [-5.11, 6.63, 12.73], [-3.38, 3.57, 13.05], [-3.39, 1.06, 14.65], [-5.1, 5.8, 15.1], [-5.1, 3.15, 15.04], [-6.8, 7.04, 16.76], [-3.4, 4.29, 16.78], [-5.08, 1.25, 16.84], [-10.21, 5.87, 6.54], [-1.7, 2.58, 6.83], [-1.7, 7.7, 7.13], [-3.4, 3.84, 8.45], [-10.22, 1.18, 8.66], [-1.7, 5.9, 9.05], [-1.7, 3.36, 10.52], [-10.22, 0.31, 10.96], [-10.22, 5.42, 11.07], [-1.69, 1.51, 12.58], [-1.7, 6.62, 12.75], [0.01, 3.57, 13.07], [0.02, 1.05, 14.67], [-1.7, 5.78, 15.11], [-1.69, 3.11, 15.14], [-3.39, 7.01, 16.8], [0.09, 4.23, 16.79], [-1.68, 1.25, 17.09], [-6.81, 5.87, 6.54], [-8.51, 2.58, 6.83], [-8.51, 7.7, 7.13], [-10.22, 3.84, 8.45], [-6.81, 1.18, 8.66], [-8.51, 5.9, 9.05], [-8.51, 3.36, 10.52], [-6.81, 0.31, 10.96], [-6.81, 5.42, 11.07], [-8.51, 1.51, 12.57], [-8.5, 6.63, 12.73], [-6.8, 3.57, 13.02], [-6.8, 1.06, 14.64], [-8.48, 5.77, 15.07], [-8.47, 3.11, 15.07], [0.01, 6.99, 16.76], [-6.78, 4.27, 16.72], [-8.52, 1.23, 16.97], [-2.24, 4.93, 29.46], [-3.58, 6.87, 28.58], [-5.3, 4.93, 28.26], [-2.6, 6.87, 26.37], [-6.13, 4.93, 25.78], [-4.54, 6.87, 25.05], [-1.94, 4.99, 23.37], [-3.58, 6.9, 22.85], [-5.02, 4.97, 22.07], [-1.64, 6.52, 18.78], [-5.86, 4.76, 19.87], [-5.13, 6.76, 18.77], [-7.34, 4.93, 29.46], [-8.69, 6.87, 28.58], [-0.19, 4.93, 28.26], [-7.71, 6.87, 26.37], [-1.02, 4.93, 25.78], [-9.64, 6.87, 25.05], [-6.99, 4.96, 23.39], [-8.67, 6.83, 22.76], [-10.2, 4.9, 22.05], [-8.01, 7.52, 20.49], [-1.17, 4.56, 20.03], [-8.5, 6.18, 18.57], [-2.24, 1.04, 29.46], [-3.58, 2.98, 28.58], [-5.3, 1.04, 28.26], [-2.6, 2.98, 26.37], [-6.13, 1.04, 25.78], [-4.54, 2.98, 25.05], [-2.02, 1.02, 23.34], [-3.58, 2.98, 22.77], [-5.14, 1.04, 22.03], [-2.69, 2.76, 20.44], [-6.14, 1.2, 19.83], [-4.5, 3.0, 18.92], [-7.34, 1.04, 29.46], [-8.69, 2.98, 28.58], [-0.19, 1.04, 28.26], [-7.71, 2.98, 26.37], [-1.02, 1.04, 25.78], [-9.64, 2.98, 25.05], [-7.11, 1.02, 23.35], [-8.56, 3.0, 22.67], [-0.19, 0.88, 21.84], [-7.63, 3.16, 20.23], [-1.19, 1.07, 19.53], [-9.82, 2.97, 19.05]], "largest_force_eV_per_A": 0.024}, "notes_on_the_results": {"warnings": ["TaAs₂ has few states at its Fermi level, which its faces, strain or doping can therefore move, and it's calculated without spin–orbit coupling.", "The joined cell has rearranged, moving an atom of Se in CuSe₂ by 2.0 Å, and another search could end elsewhere.", "The crystals have begun to react or mix, and the values include that. These atoms have lost at least half of their shortest bonds to their own crystal, and are bonded to the other: 2 Se of CuSe₂ (from Cu to Ta)."]}, "run_times": ["structure search with the learned potential PET-MAD and D3 (102 atoms): 142 s on 16 vCPUs (AMD EPYC).", "r²SCAN+rVV10 relaxation of a slab in our DFT code, 3 runs (48 to 102 atoms): 38 to 554 s each on 16 vCPUs (AMD EPYC, Intel Xeon).", "r²SCAN+rVV10 single point of a slab in our DFT code (102 atoms): 453 s on 60 vCPUs (Intel Xeon).", "r²SCAN+rVV10 single point of a slab in our DFT code, 2 runs (48 to 54 atoms): 88 to 114 s each on 16 vCPUs (AMD EPYC, Intel Xeon)."]}